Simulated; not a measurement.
{"material": "amorphous Hf₅₂Si₃₃La₁₅ oxide", "family": "amorphous high-κ oxides", "design": {"base": "Hf", "second": "Si", "second_percent": 33, "third": "La", "third_percent": 15, "fourth": null, "fourth_percent": 0, "nitrogen": 0}, "nominal_atomic_percent": {"Hf": 17.78, "La": 5.13, "O": 65.81, "Si": 11.28}, "method": "One cell of this glass, which learned potentials quenched from the melt and DFT then relaxed. One cell's values scatter about the glass's. Springs kept the hot anions from pairing. So fast a quench leaves more disorder than a real glass has, and the composition may really crystallise or unmix. VASP then calculated the cells in r²SCAN+rVV10 at one k-point, without spin. A cell counts as relaxed if no force is over 0.15 eV/Å. A learned potential proposes how the ions follow a strain or a field, and directions in which it slides are pinned. That can leave one cell's modulus a fifth too high. The moduli are Voigt's averages, an upper bound. Neighbours are counted within 1.32 times the cation's usual distance to its three nearest anions, and their means are over the cations. The mean bond length averages each kind of bond's median. The formation energy is from the elements' crystals and molecules, whose runs had their own cutoff and k-meshes, with no correction. The electrons' responses are plain r²SCAN's. The spectrum is of independent electrons on a finer mesh, with the empty bands raised by HSE06's shift. Tauc's line is fitted where α is 30,000 to 200,000 per cm, and no gap is given where it ends well below the cells' lowest transitions. The index is at 633 nm, from ε∞ in a finite field, with that spectrum's dispersion.", "check_against_measurements": {"summary": "Against measurements on dense films and bulk glasses of oxides and oxynitrides, this method's mean error, and its root-mean-square error in a change, were: density 1% low and 5% (45 cases); Young's modulus 18% low and 21% (29 cases); index 1% high and 3% (34 cases); dielectric constant κ 3% low and 37% (76 cases); Tauc gap 13% low and 23% (31 cases, and 1 with no value). Over amorphous materials of all sorts, they were 1% high and 2% for 50 bond lengths, and 1% high and 13% for 53 coordination numbers. No formation energy or thermal conductivity was compared.", "properties": {"density": {"bar": "met", "least_change_taken_as_resolved": "12%"}, "Young's modulus": {"bar": "missed, with an error in a change of 21% (23% among films), against a bar of 11% and 64% for predicting no change", "least_change_taken_as_resolved": "26%"}, "refractive index": {"bar": "missed, with an error in a change of 4.1% among films, against a bar of 3.5% and 19% for predicting no change", "least_change_taken_as_resolved": "7%"}, "dielectric constant κ": {"bar": "missed, with an error in a change of 37% (45% among films), against a bar of 15% and 90% for predicting no change", "least_change_taken_as_resolved": "57%"}, "Tauc gap": {"bar": "missed, with an error in a change of 23%, against a bar of 9% and 39% for predicting no change", "least_change_taken_as_resolved": "26%"}, "mean bond length": {"bar": "missed, with an error in a change of 2.7% among films, against a bar of 2% and 22% for predicting no change", "least_change_taken_as_resolved": "4%"}, "mean coordination number": {"bar": "missed, with an error in a change of 13% (15% among films), against a bar of 10% and 69% for predicting no change", "least_change_taken_as_resolved": "17%"}}}, "atoms_in_the_cell": {"Hf": 18, "La": 6, "O": 67, "Si": 11}, "density_g_per_cm3": 6.269, "youngs_modulus_gpa": 98.534, "mean_coordination": 5.629, "mean_bond_length_angstrom": 2.075, "formation_energy_ev_per_atom": -3.476, "static_dielectric_constant": 11.765, "refractive_index": 1.853, "tauc_gap_ev": 5.791, "bulk_modulus_gpa": 74.615, "shear_modulus_gpa": 38.493, "electronic_dielectric_constant": 3.354, "hse06_gap_between_levels_at_gamma_ev": 5.317, "failures": [], "structure_from_the_learned_potential": {"cubic_cell_side_angstrom": 11.315, "positions_angstrom": {"Hf": [[0.61, 6.946, 0.374], [3.399, 1.717, 0.618], [8.467, 9.883, 5.295], [6.487, 10.578, 7.99], [2.068, 7.992, 8.89], [10.492, 6.936, 8.774], [3.434, 10.797, 8.953], [6.713, 6.719, 4.063], [8.084, 1.889, 6.07], [0.66, 9.672, 6.349], [8.659, 7.157, 0.786], [11.165, 1.276, 4.724], [9.523, 10.036, 10.832], [9.406, 4.765, 6.058], [11.075, 9.53, 2.607], [4.11, 8.817, 5.647], [2.33, 9.745, 0.577], [3.718, 4.677, 10.973]], "La": [[4.692, 2.573, 8.088], [7.902, 4.884, 9.272], [8.317, 1.135, 2.595], [5.592, 8.21, 11.239], [5.195, 3.299, 3.507], [1.487, 4.146, 2.548]], "O": [[4.205, 6.551, 10.047], [1.382, 8.428, 1.829], [8.054, 6.006, 5.338], [2.176, 8.818, 5.446], [10.12, 5.156, 7.863], [1.731, 3.142, 6.746], [5.093, 7.243, 5.094], [8.453, 6.906, 8.226], [3.58, 9.113, 10.096], [9.53, 1.951, 8.977], [8.019, 11.169, 9.778], [4.459, 10.076, 4.143], [9.19, 0.518, 4.821], [5.2, 0.341, 9.077], [6.63, 8.847, 9.178], [9.941, 2.765, 5.629], [9.719, 8.592, 9.615], [2.865, 4.379, 4.383], [2.868, 1.126, 7.877], [7.133, 1.52, 8.048], [7.906, 9.263, 0.748], [5.91, 5.247, 3.119], [3.234, 2.956, 10.232], [7.184, 8.793, 4.145], [4.675, 9.957, 7.279], [5.785, 4.186, 10.839], [7.853, 3.742, 6.976], [4.193, 0.827, 2.387], [4.117, 2.601, 5.76], [7.265, 6.551, 10.856], [0.725, 2.107, 8.922], [8.898, 9.929, 3.067], [6.424, 10.62, 2.429], [10.836, 1.967, 0.009], [5.345, 1.601, 0.055], [1.001, 6.432, 9.645], [11.282, 5.938, 2.073], [0.596, 0.643, 6.622], [1.099, 11.014, 1.609], [8.828, 6.397, 2.66], [2.716, 0.169, 10.774], [10.116, 11.215, 1.222], [3.768, 3.627, 1.44], [10.735, 1.771, 2.747], [7.126, 2.232, 4.444], [0.481, 7.897, 7.576], [0.239, 10.613, 4.338], [7.271, 11.238, 6.24], [6.975, 2.833, 1.689], [1.639, 2.188, 4.397], [3.565, 7.334, 7.627], [10.628, 5.283, 4.468], [4.181, 4.735, 8.358], [1.176, 8.686, 10.639], [10.871, 11.164, 9.828], [1.523, 2.104, 1.376], [10.69, 7.923, 3.776], [6.064, 6.532, 8.056], [7.643, 2.524, 10.495], [10.009, 6.189, 10.842], [6.718, 7.778, 2.076], [1.883, 9.875, 8.031], [10.0, 9.411, 6.342], [7.229, 8.822, 6.807], [4.17, 9.642, 1.491], [10.288, 8.451, 0.934], [2.182, 5.635, 0.621]], "Si": [[7.146, 7.785, 8.03], [8.057, 1.418, 9.379], [10.874, 1.444, 9.794], [0.13, 1.111, 1.349], [4.495, 6.29, 8.43], [4.753, 10.652, 2.678], [1.418, 1.744, 7.53], [2.626, 3.108, 5.35], [7.43, 9.261, 2.508], [10.339, 6.406, 3.344], [6.355, 2.811, 0.214]]}}, "structure_relaxed_by_dft": {"cubic_cell_side_angstrom": 11.286, "positions_angstrom": {"Hf": [[0.606, 6.924, 0.37], [3.383, 1.712, 0.608], [8.454, 9.858, 5.271], [6.468, 10.527, 7.954], [2.026, 7.999, 8.852], [10.46, 6.898, 8.748], [3.424, 10.779, 8.918], [6.714, 6.704, 4.051], [8.057, 1.875, 6.057], [0.648, 9.654, 6.33], [8.629, 7.151, 0.784], [11.146, 1.285, 4.724], [9.539, 9.997, 10.797], [9.382, 4.744, 6.069], [11.055, 9.515, 2.608], [4.086, 8.775, 5.637], [2.312, 9.721, 0.556], [3.703, 4.658, 10.883]], "La": [[4.701, 2.589, 8.099], [7.933, 4.834, 9.309], [8.305, 1.155, 2.593], [5.589, 8.25, 11.211], [5.175, 3.278, 3.489], [1.507, 4.172, 2.537]], "O": [[4.272, 6.558, 10.075], [1.384, 8.403, 1.816], [8.041, 5.998, 5.341], [2.153, 8.77, 5.433], [10.112, 5.102, 7.874], [1.736, 3.178, 6.736], [5.096, 7.214, 5.098], [8.434, 6.841, 8.181], [3.529, 9.088, 10.078], [9.513, 1.918, 8.907], [8.02, 11.089, 9.723], [4.452, 10.057, 4.148], [9.17, 0.523, 4.814], [5.199, 0.321, 9.058], [6.595, 8.785, 9.122], [9.91, 2.764, 5.615], [9.638, 8.526, 9.602], [2.882, 4.396, 4.37], [2.873, 1.147, 7.869], [7.106, 1.504, 8.027], [7.889, 9.252, 0.733], [5.919, 5.229, 3.111], [3.236, 2.904, 10.187], [7.163, 8.77, 4.125], [4.645, 9.927, 7.256], [5.781, 4.083, 10.695], [7.824, 3.728, 6.985], [4.176, 0.859, 2.406], [4.123, 2.617, 5.768], [7.24, 6.524, 10.829], [0.731, 2.149, 8.915], [8.882, 9.911, 3.05], [6.404, 10.615, 2.422], [10.778, 1.977, 0.005], [5.333, 1.524, 0.043], [1.008, 6.421, 9.614], [11.249, 5.95, 2.08], [0.597, 0.679, 6.615], [1.088, 10.991, 1.592], [8.799, 6.402, 2.673], [2.695, 0.173, 10.74], [10.083, 11.198, 1.22], [3.782, 3.625, 1.393], [10.711, 1.779, 2.748], [7.117, 2.239, 4.42], [0.454, 7.875, 7.538], [0.236, 10.594, 4.333], [7.24, 11.201, 6.204], [6.931, 2.828, 1.668], [1.65, 2.203, 4.388], [3.559, 7.333, 7.64], [10.605, 5.259, 4.47], [4.062, 4.741, 8.447], [1.114, 8.682, 10.597], [10.876, 11.137, 9.806], [1.514, 2.113, 1.363], [10.652, 7.921, 3.802], [6.043, 6.457, 8.009], [7.671, 2.44, 10.497], [9.985, 6.163, 10.819], [6.708, 7.765, 2.051], [1.857, 9.879, 8.0], [9.957, 9.446, 6.383], [7.223, 8.775, 6.764], [4.149, 9.646, 1.493], [10.264, 8.439, 0.939], [2.166, 5.604, 0.592]], "Si": [[7.123, 7.718, 7.976], [8.052, 1.371, 9.336], [10.852, 1.452, 9.761], [0.121, 1.126, 1.342], [4.483, 6.282, 8.448], [4.733, 10.648, 2.685], [1.424, 1.78, 7.522], [2.632, 3.129, 5.343], [7.41, 9.252, 2.493], [10.309, 6.399, 3.363], [6.34, 2.742, 0.181]]}}, "run_times": ["melt and quench on the learned potential PET-MAD-S 1.6 (with VASP's single points, to correct its pressure), 6 runs (100 to 102 atoms): 5,151 to 7,364 s each on 4 vCPUs (AMD EPYC).", "r²SCAN+rVV10 relaxation in VASP, 6 runs (100 to 102 atoms): 292 to 3,160 s each on 16 vCPUs (AMD EPYC, Intel Xeon).", "r²SCAN response to a field in VASP, 4 runs (100 to 102 atoms): 1,309 to 2,462 s each on 16 vCPUs (AMD EPYC, Intel Xeon).", "r²SCAN+rVV10 force constants in VASP, 4 runs (100 to 102 atoms): 553 to 827 s each on 16 vCPUs (AMD EPYC).", "r²SCAN+rVV10 elastic constants in VASP, 6 runs (100 to 102 atoms): 1,068 to 1,814 s each on 16 vCPUs (AMD EPYC, Intel Xeon).", "HSE06 levels in VASP, 4 runs (100 to 102 atoms): 227 to 406 s each on 16 vCPUs (AMD EPYC, Intel Xeon).", "r²SCAN optical spectrum in VASP, 4 runs (100 to 102 atoms): 650 to 830 s each on 16 vCPUs (AMD EPYC, Intel Xeon)."]}